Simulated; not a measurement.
{"formula": "MgSeO3", "space_group": "Pnma", "property": "effective masses", "method": {"name": "r²SCAN without spin–orbit coupling or phonons, as the bare bands' conductivity masses, averaged over each edge's carriers at 300 K", "program": "The DFT code and BoltzTraP2 26.3.1", "known_error": "In our tests against HSE06 with spin–orbit coupling, r²SCAN's mean masses were 8% off for the electrons of 12 semiconductors and 13% off for the holes of nine, which were mostly too light."}, "notes": ["A carrier's mass is the harmonic mean over directions.", "The distance to the next band is the least at one k-point, among the states within 0.1 eV of the edge.", "Coordinates of k are in the reciprocal axes of the conventional cell.", "The remaining notes are on the crystal's structure and ground state.", "A crystal with this formula and space group has been made, but this one began from another, predicted structure, and needn't have the same arrangement of atoms.", "The gap in r²SCAN is typically 20 to 30% too narrow, by our tests."], "caution": "The crystal's structure or ground state is in some doubt; see the notes after the results.", "structure": {"cell": {"a": 5.584, "b": 5.393, "c": 9.163}, "sites": [["Mg", "4c", 0.0022, 0.25, 0.226], ["Se", "4c", 0.3921, 0.25, 0.9086], ["O", "4c", 0.2719, 0.25, 0.0786], ["O", "8d", 0.2411, 0.5021, 0.3277]], "relaxed_in": "r²SCAN", "starting_structure": "a calculated one from the Open Quantum Materials Database"}, "values": {"electron_mass_mₑ": 1.3, "electron_masses_by_direction_mₑ": {"along c": 0.98, "along a": 1.1, "along b": 2.7}, "electron_density_of_states_mass_mₑ": 2.3, "effective_density_of_conduction_states_at_300_K_per_cm3": 9e+19, "conduction_bottom_at": "zone-boundary point k = (0, 0.5, 0.5)", "distance_to_the_next_conduction_band_eV": 0.0, "hole_mass_mₑ": 1.7, "hole_masses_by_direction_mₑ": {"along c": 1.1, "along b": 1.3, "along a": 6.6}, "hole_density_of_states_mass_mₑ": 2.0, "effective_density_of_valence_states_at_300_K_per_cm3": 7.3e+19, "valence_top_at": "Γ", "distance_to_the_next_valence_band_eV": 0.17}, "ground_state": {"method": "r²SCAN", "program": "dft", "energy_above_hull_meV_per_atom": 45, "magnetic_order": "none"}, "notes_on_the_results": {"notes": ["Two bands meet at the conduction bottom, to within 5 meV.", "The remaining notes are on the crystal's structure and ground state.", "The crystal lies 45 meV per atom above another structure of this formula, one built by analogy with a form of NiSeO₃, in space group C2/c."]}, "run_times": {"this_property": ["r²SCAN single point with band energies, 5 runs (20 atoms, 36 k-points): from 7 s (bands at 50 k-points) to 18 s (bands at 320 k-points) on 16 vCPUs (AMD EPYC), summing to 69 s.", "BoltzTraP2, band interpolation and Boltzmann transport (20 atoms, 7 bands, 493 irreducible k-points): 5 s on 4 vCPUs (AMD EPYC).", "Together these used 19 vCPU-minutes."]}}